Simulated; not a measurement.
{"material": "amorphous In₅₂Sn₃₂W₁₆ oxide", "family": "amorphous oxide semiconductors", "design": {"base": "In", "second": "W", "second_percent": 16, "third": "Sn", "third_percent": 32, "fourth": null, "fourth_percent": 0}, "nominal_atomic_percent": {"In": 17.93, "O": 65.52, "Sn": 11.03, "W": 5.52}, "method": "One cell of this glass, which learned potentials quenched from the melt and DFT then relaxed. One cell's values scatter about the glass's. Springs kept the hot anions from pairing. So fast a quench leaves more disorder than a real glass has, and the composition may really crystallise or unmix. VASP then calculated the cells in r²SCAN+rVV10 at one k-point, without spin. A cell counts as relaxed if no force is over 0.15 eV/Å. A learned potential proposes how the ions follow a strain or a field, and directions in which it slides are pinned. That can leave one cell's modulus a fifth too high. The moduli are Voigt's averages, an upper bound. Neighbours are counted within 1.32 times the cation's usual distance to its three nearest anions, and their means are over the cations. The mean bond length averages each kind of bond's median. The formation energy is from the elements' crystals and molecules, whose runs had their own cutoff and k-meshes, with no correction. The electrons' responses are plain r²SCAN's. ε∞ is from our DFT code, by perturbation theory on a 3×3×3 mesh, with the cells as VASP had relaxed them. The ions' part of κ is VASP's, with Born charges from a finite field at one k-point. The spectrum is VASP's, of independent electrons on a 3×3×3 mesh, with the empty bands raised by HSE06's shift. Tauc's line is fitted where α is 30,000 to 200,000 per cm, and no gap is given where it ends well below the cells' lowest transitions. The index is at 633 nm, from our DFT code's ε∞, with that spectrum's dispersion.", "check_against_measurements": {"summary": "Against measurements on dense films and bulk glasses of oxides and oxynitrides, this method's mean error, and its root-mean-square error in a change, were: density 1% low and 5% (45 cases); Young's modulus 18% low and 21% (29 cases); index 1% high and 3% (34 cases); dielectric constant κ 3% low and 37% (76 cases); Tauc gap 13% low and 23% (31 cases, and 1 with no value). Over amorphous materials of all sorts, they were 1% high and 2% for 50 bond lengths, and 1% high and 13% for 53 coordination numbers. No formation energy or thermal conductivity was compared. Those cases had ε∞ from VASP's finite field at one k-point, so the index and κ with our DFT code's ε∞ haven't been compared with measurements.", "properties": {"density": {"bar": "met", "least_change_taken_as_resolved": "12%"}, "Young's modulus": {"bar": "missed, with an error in a change of 21% (23% among films), against a bar of 11% and 64% for predicting no change", "least_change_taken_as_resolved": "26%"}, "refractive index": {"bar": "missed, with an error in a change of 4.1% among films, against a bar of 3.5% and 19% for predicting no change", "least_change_taken_as_resolved": "7%"}, "dielectric constant κ": {"bar": "missed, with an error in a change of 37% (45% among films), against a bar of 15% and 90% for predicting no change", "least_change_taken_as_resolved": "57%"}, "mean bond length": {"bar": "missed, with an error in a change of 2.7% among films, against a bar of 2% and 22% for predicting no change", "least_change_taken_as_resolved": "4%"}, "mean coordination number": {"bar": "missed, with an error in a change of 13% (15% among films), against a bar of 10% and 69% for predicting no change", "least_change_taken_as_resolved": "17%"}}}, "atoms_in_the_cell": {"In": 18, "O": 67, "Sn": 11, "W": 6}, "density_g_per_cm3": 6.727, "youngs_modulus_gpa": 108.285, "mean_coordination": 5.714, "mean_bond_length_angstrom": 2.083, "formation_energy_ev_per_atom": -1.891, "static_dielectric_constant": 14.709, "refractive_index": 2.101, "tauc_gap_ev": 3.26, "bulk_modulus_gpa": 95.447, "shear_modulus_gpa": 41.301, "electronic_dielectric_constant": 4.213, "hse06_gap_between_levels_at_gamma_ev": 3.098, "failures": [], "structure_from_the_learned_potential": {"cubic_cell_side_angstrom": 11.139, "positions_angstrom": {"In": [[6.983, 8.582, 5.687], [10.449, 10.766, 7.506], [10.234, 4.03, 1.776], [2.417, 6.436, 1.909], [8.285, 7.35, 2.533], [6.93, 6.984, 8.384], [1.189, 9.842, 2.291], [1.602, 2.241, 2.565], [3.604, 4.845, 7.268], [1.813, 8.345, 10.466], [3.636, 2.407, 5.137], [4.192, 8.504, 8.08], [9.295, 6.114, 5.4], [1.33, 7.582, 6.636], [4.012, 8.126, 4.152], [4.791, 5.568, 10.185], [6.767, 10.643, 8.734], [5.726, 0.251, 3.731]], "O": [[10.111, 5.248, 9.948], [7.933, 0.101, 3.925], [3.133, 8.769, 6.156], [3.038, 3.308, 1.349], [2.451, 9.503, 3.865], [7.73, 5.79, 3.912], [4.322, 7.506, 2.123], [6.307, 2.99, 8.087], [2.701, 5.801, 11.102], [1.413, 0.547, 4.328], [8.489, 8.551, 4.142], [1.466, 0.354, 7.084], [1.831, 5.561, 6.466], [8.927, 9.711, 6.228], [5.859, 1.885, 5.3], [10.845, 8.485, 10.019], [8.644, 2.633, 5.715], [7.24, 1.23, 10.16], [8.432, 3.87, 0.357], [8.917, 10.106, 8.875], [0.031, 6.958, 5.014], [8.39, 7.559, 9.851], [6.862, 4.363, 5.903], [6.001, 10.005, 1.972], [11.121, 3.019, 6.922], [5.595, 4.293, 2.973], [1.248, 8.08, 1.283], [9.542, 5.994, 1.547], [8.84, 3.273, 8.604], [3.122, 2.775, 7.087], [2.671, 6.463, 3.954], [10.099, 5.574, 7.321], [10.199, 0.595, 5.498], [5.25, 7.574, 10.069], [0.99, 3.896, 9.004], [2.327, 1.782, 9.919], [10.344, 4.494, 4.556], [1.521, 0.508, 1.349], [5.521, 6.838, 4.909], [1.581, 10.455, 10.054], [6.881, 6.918, 1.062], [3.626, 4.164, 9.285], [4.057, 1.653, 3.223], [10.529, 10.054, 3.264], [1.641, 3.177, 4.528], [2.285, 7.784, 8.573], [10.944, 1.242, 8.905], [4.572, 10.581, 8.83], [10.003, 10.849, 0.099], [6.599, 1.621, 2.153], [5.599, 3.76, 0.065], [7.422, 0.717, 7.177], [3.691, 0.258, 5.716], [7.006, 9.772, 10.71], [4.38, 4.419, 5.286], [9.034, 8.685, 1.081], [6.25, 8.888, 7.652], [0.479, 2.889, 0.418], [0.977, 4.913, 2.461], [7.874, 6.962, 6.577], [4.713, 1.034, 0.374], [3.664, 9.38, 0.169], [4.881, 6.36, 7.888], [5.524, 9.572, 4.657], [10.595, 2.305, 2.977], [7.007, 5.268, 9.633], [0.562, 9.486, 6.246]], "Sn": [[0.419, 0.887, 10.788], [6.603, 0.283, 0.673], [4.952, 2.765, 1.695], [1.503, 2.112, 7.981], [5.441, 8.435, 0.742], [2.207, 3.819, 10.695], [7.193, 3.217, 9.982], [1.147, 5.272, 4.515], [3.447, 0.018, 10.364], [8.37, 5.904, 11.062], [10.597, 2.547, 5.001]], "W": [[6.009, 5.13, 4.53], [2.135, 10.555, 5.51], [9.301, 10.332, 4.527], [7.085, 2.356, 6.545], [9.331, 9.213, 10.531], [10.324, 4.277, 8.464]]}}, "structure_relaxed_by_dft": {"cubic_cell_side_angstrom": 11.105, "positions_angstrom": {"In": [[6.973, 8.569, 5.681], [10.395, 10.739, 7.489], [10.187, 4.006, 1.758], [2.405, 6.4, 1.911], [8.238, 7.306, 2.515], [6.896, 6.968, 8.352], [1.219, 9.834, 2.285], [1.606, 2.258, 2.554], [3.605, 4.829, 7.263], [1.81, 8.302, 10.45], [3.623, 2.383, 5.14], [4.17, 8.492, 8.061], [9.28, 6.138, 5.358], [1.291, 7.543, 6.643], [4.005, 8.078, 4.14], [4.778, 5.564, 10.198], [6.738, 10.635, 8.712], [5.708, 0.245, 3.727]], "O": [[10.069, 5.204, 9.901], [7.912, 0.055, 3.893], [3.101, 8.747, 6.146], [3.039, 3.305, 1.324], [2.463, 9.447, 3.85], [7.717, 5.736, 3.891], [4.313, 7.467, 2.105], [6.212, 2.959, 8.075], [2.655, 5.811, 11.051], [1.435, 0.516, 4.283], [8.517, 8.462, 4.155], [1.457, 0.342, 7.072], [1.83, 5.531, 6.457], [8.881, 9.682, 6.223], [5.848, 1.865, 5.303], [10.81, 8.469, 10.014], [8.597, 2.613, 5.615], [7.253, 1.231, 10.14], [8.407, 3.83, 0.328], [8.882, 10.086, 8.863], [0.059, 6.952, 4.968], [8.365, 7.538, 9.82], [6.843, 4.358, 5.933], [5.996, 9.975, 1.983], [11.074, 3.013, 6.894], [5.572, 4.276, 2.964], [1.249, 8.052, 1.304], [9.523, 5.971, 1.53], [8.747, 3.315, 8.447], [3.108, 2.768, 7.078], [2.7, 6.394, 3.946], [10.126, 5.609, 7.279], [10.175, 0.582, 5.482], [5.207, 7.573, 10.034], [0.985, 3.895, 8.966], [2.325, 1.784, 9.891], [10.311, 4.489, 4.548], [1.56, 0.526, 1.324], [5.524, 6.82, 4.895], [1.563, 10.422, 10.015], [6.843, 6.865, 1.039], [3.631, 4.159, 9.277], [4.042, 1.646, 3.213], [10.498, 10.044, 3.207], [1.625, 3.14, 4.535], [2.261, 7.755, 8.55], [10.885, 1.266, 8.881], [4.549, 10.56, 8.816], [9.939, 10.843, 0.128], [6.603, 1.628, 2.171], [5.594, 3.762, 0.078], [7.452, 0.748, 7.186], [3.684, 0.26, 5.724], [6.979, 9.734, 10.679], [4.373, 4.393, 5.276], [8.976, 8.671, 1.101], [6.23, 8.88, 7.634], [0.462, 2.885, 0.407], [0.98, 4.859, 2.451], [7.864, 6.941, 6.561], [4.741, 1.027, 0.377], [3.641, 9.374, 0.2], [4.86, 6.372, 7.842], [5.501, 9.537, 4.655], [10.557, 2.282, 2.946], [6.969, 5.258, 9.589], [0.53, 9.454, 6.21]], "Sn": [[0.402, 0.886, 10.759], [6.64, 0.284, 0.697], [4.946, 2.754, 1.69], [1.495, 2.102, 7.962], [5.425, 8.426, 0.74], [2.187, 3.821, 10.652], [7.145, 3.21, 9.919], [1.154, 5.24, 4.509], [3.428, 0.037, 10.352], [8.349, 5.871, 11.006], [10.546, 2.533, 4.966]], "W": [[5.995, 5.104, 4.527], [2.136, 10.498, 5.504], [9.294, 10.272, 4.507], [7.074, 2.378, 6.537], [9.284, 9.189, 10.511], [10.291, 4.267, 8.387]]}}, "run_times": ["r²SCAN response to a field in our DFT code, 4 runs (98 to 102 atoms): 33 to 45 s each on one H100."]}